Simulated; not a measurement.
{"formula": "Sr3ZrV2O9", "space_group": "C2", "property": "magnetic ordering temperature, exchange couplings and magnons", "method": {"name": "r²SCAN+U (U = 1 eV on V) fit to collinear orders' energies, with a classical Monte Carlo", "program": "The DFT code and UppASD 6.0.2", "known_error": "On oxides and fluorides with a U it was mostly too low, and came within a quarter of the measured ordering temperature for 7 of 9 in our first test but only 1 of 11 in a second, where it gave 0.1 to 2 times the measured one, and it was far too high for a ferromagnetic iodide."}, "notes": ["These values belong to the calculated collinear order, which may well not be the real one, and another order would have others.", "The couplings are from the energies of collinear orders, with the relaxed crystal held. 20 runs were made, in cells of up to 60 atoms. The k-meshes have 24 to 48 points.", "The Curie–Weiss temperature is much rougher than an ordering temperature, and can have the wrong sign where couplings compete.", "A coupling's neighbours are the number of such pairs that an atom of its first site has, on average.", "With the same couplings, quantum spins S would have mean-field and Curie–Weiss temperatures (S + 1)/S times as large as these classical ones.", "With a U the couplings and magnons may still be too strong. Classical spins order too low, which can hide that in the temperature.", "The remaining notes are on the crystal's structure and ground state.", "r²SCAN+U can choose the wrong magnetic order, or give one to a crystal that really has none.", "A U can give moments to a compound with one d electron that really has none, as it does the metal SrVO₃, and VO₂, whose ions really pair.", "With a U, an order of the d orbitals can distort a crystal far more than it really does."], "caution": "Some of these results are doubtful; see the notes after them.", "structure": {"cell": {"a": 9.733, "b": 5.561, "c": 6.856, "beta": 90.95}, "sites": [["Sr", "2a", 0, 0, 0], ["Sr", "4c", 0.1658, 0.4996, 0.327], ["Zr", "2b", 0, 0.9988, 0.5], ["V", "4c", 0.1665, 0.4971, 0.8409], ["O", "2a", 0, 0.5125, 0], ["O", "4c", 0.0868, 0.2521, 0.6805], ["O", "4c", 0.0898, 0.7326, 0.6737], ["O", "4c", 0.1701, 0.9962, 0.3249], ["O", "4c", 0.2499, 0.2827, 0.0049]], "relaxed_in": "r²SCAN+U (U = 1 eV on V)", "starting_structure": "a calculated one from the Alexandria database"}, "values": {"neel_temperature_K": null, "mean_field_temperature_K": null, "curie_weiss_temperature_K": 27, "model_keeps_the_order": null, "magnon_bandwidth_meV": null, "mean_spins_with_what_they_induce_μB": {"V": 1.0}, "chief_couplings": [{"pair": "V–V", "distance_Å": 3.88, "neighbours": 2, "spins": "parallel", "J_meV": 5.45}, {"pair": "V–V", "distance_Å": 3.94, "neighbours": 1, "spins": "opposed", "J_meV": 7.78}, {"pair": "V–V", "distance_Å": 5.6, "neighbours": 2, "spins": "opposed", "J_meV": -6.75}, {"pair": "V–V", "distance_Å": 5.7, "neighbours": 2, "spins": "parallel", "J_meV": 0.87}]}, "ground_state": {"method": "r²SCAN+U", "program": "dft", "energy_above_hull_meV_per_atom": 20, "magnetic_order": "antiferromagnetic"}, "notes_on_the_results": {"notes": ["They are fitted to E = −Σ J e·e over pairs of unit vectors, so a positive J favours parallel spins. There are 7 couplings, out to 5.7 Å, which take in those of longer bonds. Of the couplings, 3 are too small to tell from none, and taken as none. The fit misses the energies by 0.47 meV per spin, where those energies span 27 meV per spin. So large a misfit could hide weak couplings that matter, so the results are rough.", "All of one atom's couplings add up to: V +18.4 meV. In such a sum each counts as positive where it favours this order. In the model, parallel spins lie 5.7 meV per spin above this order, with the structure held.", "Cooled in UppASD, the model ends in a spiral or canted state, 0.40 meV per spin below this order. That gain is 4.1% of the cooled state's energy. In that state the V–V pairs at 3.88 Å that are parallel in this order have a mean cosine of +0.71, and the V–V pairs at 3.94 Å that are opposed in this order have a mean cosine of −0.16. The gain is under twice what the fit misses its own energies by, so it doesn't show which state is really lower.", "In a classical Monte Carlo (UppASD) the cooled state orders at 31 K, against 74 K in mean field. Since that state isn't the collinear order that was calculated, neither of its temperatures is given as a value.", "The remaining notes are on the crystal's structure and ground state.", "The crystal's relaxation began in space group P-3m1 with 15 atoms in the primitive cell, and didn't keep that symmetry."]}, "run_times": {"this_property": ["r²SCAN+U single point, 20 runs (spin-polarised): from 29 s (30 atoms, 48 k-points) to 2.2 min (60 atoms, 32 k-points) on 16 vCPUs (AMD EPYC), summing to 23 min.", "UppASD, classical Heisenberg Monte Carlo temperature scan with the model's ground state (4 spins and 14 couplings per cell, supercells of some thousands of spins): 35 s on 16 vCPUs (AMD EPYC).", "Together these used 6.3 vCPU-hours."]}}